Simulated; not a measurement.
{"formula": "CaPd2Zn9", "space_group": "P6/mmm", "property": "orbital make-up of the electronic states", "method": {"name": "r²SCAN, with Löwdin's projections of the states", "program": "our DFT code", "known_error": "In our tests on 61 crystals, our DFT code and VASP agreed within 0.05 eV on a centre and 1 point on a share nine times in ten, but another choice of orbitals often changes a share by 10 to 60% of itself, and typically moves a centre by 0.1 eV, or by 0.3 for an early metal's d and 0.7 for a metal's p."}, "notes": ["Our DFT code projects the states on free atoms' orbitals, made orthogonal by Löwdin's method, and our own script averages over energy, so counts and shares are approximate.", "A shell's centre is the mean energy of the middle 80% of its filled states, over all its element's atoms, and its marks are the means around their 10% and 90% points. Its count includes its share of the bonds, so a formally empty shell has one too.", "In our tests against measurement (in arXiv:1505.05245 and arXiv:2007.11150), r²SCAN put the d states of Zn and Cd 1.6 to 3.2 eV too high.", "Energies are from the Fermi level, and states are counted down to −12 eV, or −17 for Zn 3d. A shell may have gaps between its marks, so its centre is a mean and needn't be a level. Weight in a distant band can pull a mark far out, and the centre too.", "Densities of states are of both spins, and are converged to about 5%, except beside narrow peaks and in dips. Those at the Fermi level are averaged over about 0.1 eV, so beside a steep edge they take in its tail.", "The empty d shell of Ca is projected on for the shares, and not for the counts.", "The d shell of Ca is wide enough to take in part of the neighbours' states, so its weight at the Fermi level can be too high."], "caution": "Some of these results are doubtful; see the notes after them.", "values": {"filled_shells": {"Pd 4d": {"electrons_per_atom": 9.6, "centre_eV": -3.47, "lower_mark_eV": -5.6, "upper_mark_eV": -2.2}, "Zn 3d": {"electrons_per_atom": 10.0, "centre_eV": -7.44, "lower_mark_eV": -8.0, "upper_mark_eV": -7.0}}, "states_at_the_fermi_level_per_eV_per_atom": 0.33, "mean_states_per_eV_per_atom_in_ranges_from_the_fermi_level": {"−1.5 to 0 eV": 0.34, "−0.3 to 0 eV": 0.3, "0 to 0.3 eV": 0.31, "0 to 1.5 eV": 0.26}, "shares_at_the_fermi_level_percent": {"Ca 3d": 14, "Pd 4d": 11, "Zn 3d": 1, "the rest": 74}, "states_at_the_fermi_level_per_eV_per_atom_of_its_element": {"Ca 3d": 0.54, "Pd 4d": 0.22, "Zn 3d": 0.006}}, "structure": {"cell": {"a": 8.609, "c": 2.976}, "sites": [["Ca", "1a", 0, 0, 0], ["Pd", "2c", "1/3", "2/3", 0], ["Zn", "3f", 0.5, 0, 0], ["Zn", "6m", 0.1844, 0.3688, 0.5]], "relaxed_in": "r²SCAN", "starting_structure": "a calculated one from the Alexandria database"}, "ground_state": {"method": "r²SCAN", "program": "our DFT code", "energy_above_hull_meV_per_atom": 122, "magnetic_order": "none"}, "notes_on_the_results": {"notes": ["Within 1.5 eV of the Fermi level the density of states, per eV and atom and averaged over about 0.1 eV, is highest (0.41) at −0.95 eV. Within 1.5 eV of the Fermi level it is lowest (0.23) at +1.40 eV.", "The rest of the states lies in shells that aren't named, such as most elements' outer s, or in no orbital, as between the atoms. At the Fermi level it is so large that the named shells are a poor description. Most metals' empty p shells aren't projected on, so their neighbours' counts and shares take in part of that weight.", "The remaining notes are on the crystal's structure and ground state.", "Another structure of this formula, one from Alexandria in space group I4_1/amd, lies 107 meV per atom below the crystal."]}, "run_times": {"this_property": ["Our DFT code, r²SCAN single point with density of states, 2 runs (12 atoms, 300 k-points, 1,782-point k-mesh for the density of states): 19 to 23 s each on 16 vCPUs (Intel Xeon).", "Of these, the runs added for the analysis of the shells (methods run: r²SCAN) used 5.1 vCPU-minutes.", "Of these, the runs added for the analysis of the Fermi level (methods run: r²SCAN) used 6.1 vCPU-minutes.", "A calculation may also rest on runs that weren't added for it."]}}